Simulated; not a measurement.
{"formula": "CaTiF5", "space_group": "C2/c", "property": "electric field gradients and quadrupole couplings", "method": {"name": "r²SCAN+U (U = 1.4 eV on Ti)", "program": "dft", "known_error": "In our tests on 74 crystals, none a known magnet or with a U, 83 quadrupole couplings lay typically 10% from the measured ones, but small ones can be far off, and in four salts with nearly degenerate d orbitals Fe's Mössbauer splittings were mostly 1.6 to 3 times too large."}, "notes": ["The gradients are for atoms at rest. Vzz is the tensor's principal value of largest size. A coupling is the size of eQVzz/h, for the isotope's tabulated quadrupole moment Q (Stone, IAEA, INDC(NDS)-0833, 2021). A site's number counts its element's sites in the structure's order.", "The gradients are those of the magnetic state, whose order, uneven filling of the orbitals or slight distortion can give a site a gradient or an asymmetry that the structure's symmetry forbids. Where it makes a site's atoms differ, the largest is given. An NQR line leaves out the hyperfine field of that order, which would split it.", "The remaining notes are on the crystal's structure and ground state.", "In our tests on five chlorides and bromides, the gap in r²SCAN with a U was up to 1.5 eV too narrow. We have tested no fluoride, whose gap may be several eV too narrow.", "r²SCAN+U can choose the wrong magnetic order, or give one to a crystal that really has none.", "A U can give moments to a compound with one d electron that really has none, as it does the metal SrVO₃, and VO₂, whose ions really pair."], "caution": "Some of these results are doubtful; see the notes after them.", "structure": {"cell": {"a": 9.09, "b": 6.614, "c": 7.679, "beta": 114.9}, "sites": [["Ca", "4e", 0, 0.4579, 0.25], ["Ti", "4a", 0, 0, 0], ["F", "4e", 0, 0.0966, 0.25], ["F", "8f", 0.0115, 0.3013, 0.9688], ["F", "8f", 0.2295, 0.0211, 0.6192]], "relaxed_in": "r²SCAN+U (U = 1.4 eV on Ti)", "starting_structure": "a measured one from the Crystallography Open Database"}, "values": {"sites": {"Ca": {"Vzz_1e21_V_per_m2": -1.25, "asymmetry": 0.58, "isotope": "43Ca", "quadrupole_coupling_size_MHz": 1.23, "highest_NQR_line_MHz": 0.255}, "Ti": {"Vzz_1e21_V_per_m2": 3.52, "asymmetry": 0.83, "Vzz_axis": "towards a neighbouring F", "isotope": "49Ti", "quadrupole_coupling_size_MHz": 21.0, "highest_NQR_line_MHz": 4.17}, "F1": {"Vzz_1e21_V_per_m2": 5.66, "asymmetry": 0.42}, "F2": {"Vzz_1e21_V_per_m2": 4.3, "asymmetry": 0.49}, "F3": {"Vzz_1e21_V_per_m2": 4.75, "asymmetry": 0.13}}}, "ground_state": {"method": "r²SCAN+U", "program": "dft", "energy_above_hull_meV_per_atom": 0, "magnetic_order": "ferromagnetic", "kind_of_order_is_decided_in_this_method": false}, "notes_on_the_results": {"notes": ["Where the asymmetry is near 1, Vzz's sign and axis say little.", "The remaining notes are on the crystal's structure and ground state.", "The magnetic order is undecided, since the lowest states are too close to rank with confidence.", "The electrons with a U may settle in several states, and this is the lowest that a search found in this cell."]}, "run_times": {"this_property": ["r²SCAN+U single point with electric field gradients (14 atoms, 240 k-points, spin-polarised): 32 s on 16 vCPUs (Intel Xeon)."]}}